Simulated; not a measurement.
{"formula": "CuCl", "space_group": "F-43m", "property": "surface energy and band edges", "of": {"face": "(2 1 0)", "terminations": ["half a plane of Cl, with Cu at 0.60 Å beneath it as cut", "half a plane of Cl, with Cu at 0.60 Å beneath it as cut"]}, "method": {"name": "r²SCAN on a slab", "program": "dft"}, "notes": ["The cut leaves half of one plane on each side, and a face that ends in a whole plane can have very different values.", "The cut breaks 12.5 Cu–Cl (2.32 Å) bonds per nm², for the two new faces together.", "The slab's two sides end in the same planes, but their atoms may lie differently, so its energy and stress are their means, and any pair of numbers has one for each.", "The slab is bare and stoichiometric. A learned potential (PET-OMat) chose its cut and starting positions, from which r²SCAN relaxed it, with its middle held.", "The remaining notes are on the crystal's structure and ground state.", "Another structure of this formula, one from Alexandria in space group I4/m, lies 24 meV per atom below the crystal.", "A real form can lie above another if it is made at high pressure or temperature. DFT can also misrank two forms, as r²SCAN puts rutile above anatase, and hcp Co above bcc.", "r²SCAN binds monovalent Cu in halides too weakly against divalent Cu and the metal, by 0.3 to 0.5 eV for each Cu atom in our tests against measurement. So it makes the real CuCl, CuBr and CuI unstable, and halides with less Cu too stable.", "r²SCAN puts Cu's and Ag's filled d levels too high, so such a compound's gap is typically 1 to 2 eV too narrow, and can close."], "caution": "Some of these results are doubtful; see the notes after them.", "structure": {"cell": {"a": 5.357}, "sites": [["Cu", "4a", 0, 0, 0], ["Cl", "4c", 0.25, 0.25, 0.25]], "relaxed_in": "r²SCAN", "starting_structure": "a measured one from the Crystallography Open Database", "slab": {"atoms": 52, "thickness_A": 15.6, "surface_cell": {"a": 6.56, "b": 10.02, "gamma": 102.6}}}, "values": {"mean_surface_energy_J_per_m2": null, "ionisation_energy_eV": null, "electron_affinity_eV": null}, "ground_state": {"method": "r²SCAN", "program": "dft", "energy_above_hull_meV_per_atom": 53, "magnetic_order": "none"}, "notes_on_the_results": {"notes": ["More than 3.5 Å below the face, neighbouring atoms move 1.3 Å against each other as the slab relaxes, so it may no longer be a piece of this crystal. So its figures are unreliable, and none is given as a value."], "on_the_method": {"known_error": "None applies, since it gives no value."}}, "run_times": {"this_property": ["The learned potential PET-OMat, first guess at the structure, which DFT may not use (2 atoms): 10 s on 4 vCPUs (AMD EPYC).", "The learned potential PET-OMat, screening and relaxations of candidate slabs, 4 runs (at most 128 atoms): from 27 s (1 face) to 2.5 min (7 faces) on 16 vCPUs, summing to 6.0 min.", "r²SCAN relaxation in a fixed cell, 9 runs (cell with vacuum): from 15 s (16 atoms, 30 k-points, 4 steps) to 2.1 min (52 atoms, 10 k-points, 6 steps) on 16 vCPUs, summing to 7.0 min.", "r²SCAN single point, 12 runs: from 17 s (2 atoms, 864 k-points) to 98 s (22 atoms, 48 k-points, cell with vacuum) on 4 vCPUs (Intel Xeon), summing to 8.6 min.", "r²SCAN single point, 14 runs: from 12 s (32 atoms, 36 k-points, cell with vacuum) to 6.8 min (72 atoms, 56 k-points, cell with vacuum) on 16 vCPUs, summing to 20 min.", "r²SCAN single point with band energies, 3 runs (cell with vacuum): from 22 s (32 atoms, 36 k-points, bands at 17 k-points) to 98 s (44 atoms, 24 k-points, bands at 21 k-points) on 16 vCPUs, summing to 3.0 min.", "r²SCAN single point with band energies, 2 runs (2 atoms, bands at 1 k-point): 7 s (7×7×7 k-mesh) and 7 s (8×8×8 k-mesh) on 4 vCPUs (Intel Xeon).", "HSE06 single point (2 atoms, 7×7×7 k-mesh): 6 s on 16 vCPUs (AMD EPYC).", "HSE06 single point, 2 runs (cell with vacuum): 24 s (24 atoms, 9 k-points) and 84 s (32 atoms, 10 k-points) on 16 vCPUs (AMD EPYC).", "Together these used 11 vCPU-hours.", "These runs were for 8 cuts of its faces together."]}}